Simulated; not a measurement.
{"formula": "Cu3PSe4", "space_group": "I-42m", "property": "point defect", "of": {"defect": "interstitial Se"}, "method": {"name": "r²SCAN supercell at one k-point, searched from several starting structures in PBEsol, corrected for its size, and set against HSE06's band edges", "program": "VASP 6.6.1, with our DFT code for the band edges and the permittivity, and pydefect 0.10.1 for the correction"}, "notes": ["The remaining notes are on the crystal's structure and ground state.", "r²SCAN puts Cu's and Ag's filled d levels too high, so such a compound's gap is typically 0.6 to 1.1 eV too narrow, and can close."], "caution": "Some of these results are doubtful; see the notes after them.", "values": {"host_band_gap_eV": 0.95, "stable_charges": [0], "further_charges_may_be_stable": true, "transition_levels": [], "formation_energy_with_fermi_level_at_valence_band_top_eV": {"0": 2.52, "-1": 3.66, "-2": 4.6}, "formation_energy_with_fermi_level_in_mid_gap_eV": 2.52, "growth_for_these_energies": {"favours_the_defect": "most", "chemical_potentials_from_elements_at_0_K_eV": {"Se": -0.02}, "in_equilibrium_with": ["solid CuSe from our own calculations", "solid Cu₂PSe₄ from OQMD"]}, "opposite_growth": {"chemical_potentials_from_elements_at_0_K_eV": {"Se": -0.25}, "in_equilibrium_with": ["solid CuSe from our own calculations", "solid Cu₄P₃Se₄ from OQMD"], "adds_to_formation_energy_eV": 0.23}}, "structure": {"cell": {"a": 5.497, "c": 10.826}, "sites": [["Cu", "2a", 0, 0, 0], ["Cu", "4d", 0, 0.5, 0.25], ["P", "2b", 0, 0, 0.5], ["Se", "8i", 0.239, 0.239, 0.3767]], "relaxed_in": "r²SCAN", "starting_structure": "a calculated one from the Open Quantum Materials Database"}, "ground_state": {"method": "r²SCAN", "program": "our DFT code", "energy_above_hull_meV_per_atom": 0, "magnetic_order": "none"}, "notes_on_the_results": {"notes": ["Charges from 0 to −2 were calculated, in a supercell of 48 atoms whose images lie 10.2 Å apart. There, at one mean-value k-point, away from Γ, VASP relaxed eleven defect structures with PBEsol, and then, with r²SCAN, the best at each charge that the defect held. A relaxation stops, often at its first step in the second functional, once it is predicted to gain under 4 meV more in the first or 8 meV in the second, and that gain is counted. One that runs out of steps may have up to 50 meV left. The size correction (after Kumagai and Oba) uses a static permittivity of 14.1 to 14.2 by axis, from our DFT code's perturbation theory with r²SCAN. That functional gives this crystal a direct gap of only 0.28 eV, so the permittivity is a rough one, from a coarse k-mesh that avoids the points of high symmetry.", "Aligned by the mean electrostatic potential, HSE06's valence-band top lies 0.54 eV below r²SCAN's, and its conduction-band bottom 0.13 eV above r²SCAN's, whose gap is 0.27 eV with the supercell's settings. Unless it is said below, a deep level stays put while those edges move, so its depth changes by that edge's shift.", "The defect is neutral at every Fermi level, with no level in the gap. No negative state was found to be stable in the gap (though the crossing (0/−2) lies only 0.09 eV inside the conduction band).", "At a charge of 0, it has 1 P at 2.39 Å, 5 Cu at 2.50 to 2.81 Å and 4 Se at 2.80 to 2.90 Å, and 2 Se atoms have moved 0.7 to 0.8 Å away from it.", "At a charge of −2 it or the atoms near it can rearrange, but the best such structure that was found misses being stable by 0.18 eV where it comes nearest: it has 2 Cu at 2.35 Å and 1 P at 2.35 Å, and one Se atom has moved 1.7 Å away from it.", "From its element at 0 K, whatever else that would form, it costs 0.02 eV less.", "No run was made at a positive charge, since the search stops where PBEsol shows no level of the defect's own for more holes, so such a state isn't ruled out.", "At a charge of −1, where it isn't stable, the last carriers may be the band's own, which only so small a cell holds near the defect. Only its likeliest places were calculated, so a lower one may have been missed. Only the nearest neighbours are listed, so longer bonds may be left out.", "Another form of this crystal is 4 meV per atom lower, so this one may be unstable to a distortion that this supercell can't hold."], "on_the_method": {"known_error": "This sort of defect wasn't checked systematically, but donors' levels deeper than 0.1 eV were 0.4 eV from measured ones on average, and anion vacancies' 0.6 eV; formation energies were 0.5 eV off for Schottky and Frenkel pairs, nearly all in halides, and a like calculation of neutral oxygen vacancies was 0.8 eV off."}}, "run_times": {"this_property": ["Our DFT code, r²SCAN single point (8 atoms, 75 k-points): 7 s on 4 vCPUs (AMD EPYC).", "Our DFT code, HSE06 single point with band energies (8 atoms, 5×5×5 k-mesh, bands at 3 k-points): 78 s on 16 vCPUs (AMD EPYC).", "Our DFT code, HSE06 single point (8 atoms, 5×5×5 k-mesh): 36 s on 16 vCPUs (AMD EPYC).", "Our DFT code, r²SCAN single point with band energies (8 atoms, 147 k-points, bands at 4 k-points): 11 s on 4 vCPUs (AMD EPYC).", "Our DFT code, r²SCAN DFPT permittivity and Born charges with their ground state (8 atoms, 75 k-points): 13 min on 4 vCPUs (AMD EPYC).", "Our DFT code, r²SCAN DFPT Γ-point phonons with their ground state (8 atoms, 75 k-points): 15 min on 16 vCPUs (AMD EPYC).", "pydefect, finite-size charge corrections, 7 runs: 2 to 3 s each on 4 vCPUs, summing to 16 s.", "Its runs, timed or not, include those on the perfect crystal, and any on an element, but not those behind its hull of competing phases."]}}